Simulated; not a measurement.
{"formula": "Cs2NaScSb2", "space_group": "Ibam", "property": "electric field gradients and quadrupole couplings", "method": {"name": "r²SCAN+rVV10", "program": "dft", "known_error": "In our tests on 74 crystals, 83 quadrupole couplings of various elements lay typically 10% from the measured ones, and within 25% four times in five, though small ones can be far off."}, "notes": ["The gradients are for atoms at rest. Vzz is the tensor's principal value of largest size. A coupling is the size of eQVzz/h, for the isotope's tabulated quadrupole moment Q (Stone, IAEA, INDC(NDS)-0833, 2021).", "Spin–orbit coupling is left out, which can move the gradients at and beside Sb. In our tests it moved some heavy elements' by next to nothing, and Bi's in Bi₂Se₃ by over half.", "The remaining notes are on the crystal's structure and ground state.", "The gap in r²SCAN+rVV10 is typically 20 to 30% too narrow, by our tests."], "caution": "Some of these results are doubtful; see the notes after them.", "values": {"sites": {"Cs": {"Vzz_1e21_V_per_m2": -1.82, "asymmetry": 0.32, "isotope": "133Cs", "quadrupole_coupling_size_MHz": 0.151, "highest_NQR_line_MHz": 0.032}, "Na": {"Vzz_1e21_V_per_m2": -0.81, "asymmetry": 0.98, "isotope": "23Na", "quadrupole_coupling_size_MHz": 2.03, "highest_NQR_line_MHz": 1.16}, "Sc": {"Vzz_1e21_V_per_m2": -2.08, "asymmetry": 0.4, "isotope": "45Sc", "quadrupole_coupling_size_MHz": 11.1, "highest_NQR_line_MHz": 2.34}, "Sb": {"Vzz_1e21_V_per_m2": 8.6, "asymmetry": 0.15, "Vzz_axis": "at 88° to its shortest bond (to Sc)", "isotope": "121Sb", "quadrupole_coupling_size_MHz": 113, "highest_NQR_line_MHz": 33.7}}}, "structure": {"cell": {"a": 7.416, "b": 17.178, "c": 7.292}, "sites": [["Cs", "8j", 0.2182, 0.1788, 0], ["Na", "4a", 0, 0, 0.25], ["Sc", "4b", 0.5, 0, 0.25], ["Sb", "8j", 0.2156, 0.4092, 0]], "relaxed_in": "r²SCAN+rVV10", "starting_structure": "a calculated one from the Alexandria database"}, "ground_state": {"method": "r²SCAN+rVV10", "program": "dft", "energy_above_hull_meV_per_atom": 0, "magnetic_order": "none"}, "notes_on_the_results": {"notes": ["By Löwdin's projections, Sb's p orbital along the axis of Vzz holds 1.39 electrons, and the two across it 1.40 each on average. These counts move charge from anions to cations, so they compare only between sites with like neighbours, and to about 0.03 electron. In our tests an imbalance of under 0.2 electron followed the gradient poorly.", "Where the asymmetry is near 1, Vzz's sign and axis say little."]}, "run_times": {"this_property": ["r²SCAN+rVV10 single point with electric field gradients (12 atoms, 75 k-points): 18 s on 4 vCPUs (AMD EPYC).", "r²SCAN+rVV10 single point (12 atoms, 75 k-points): 23 s on 4 vCPUs (AMD EPYC).", "Together these used 2.7 vCPU-minutes."]}}